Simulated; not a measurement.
{"formula": "C10H7ClN4O7", "space_group": "P-1", "property": "refractive index and optical absorption", "method": {"name": "r²SCAN+rVV10 by independent particles, moved to HSE06's gap, without excitons, local fields, phonons or spin–orbit coupling", "program": "dft", "known_error": "In our tests on three crystals of molecules or rare-gas atoms the refractive index was 6 to 9% too high, partly because their relaxed cells are denser than the measured ones."}, "notes": ["Local fields, which are strong in a molecule or a molecular ion, would lower the index most along its bonds, and can halve the birefringence, though they hardly changed a carbonate's.", "The onsets rest on HSE06's gap, which is too narrow in such crystals, and leave out excitons, which lower a real edge and so take back much of that error, or reverse it. In our two tests, that gap lay 0.3 and 0.4 eV above the measured edge of absorption.", "Coordinates of k are in the reciprocal axes of the conventional cell.", "The remaining notes are on the crystal's structure and ground state.", "In a crystal of molecules, the gap in r²SCAN+rVV10 was typically 35 to 45% narrower than by G₀W₀ in our tests."], "caution": "The crystal's structure or ground state is in some doubt; see the notes after the results.", "values": {"refractive_index_at_long_wavelengths": 1.8, "electronic_permittivity": 3.26, "refractive_index_at_589_nm": 1.87, "refractive_index_at_589_nm_by_polarisation": {"at 44° from c": 1.63, "at 15° from b": 1.91, "at 35° from a": 2.04}, "birefringence_at_long_wavelengths": 0.345, "birefringence_at_589_nm": 0.408, "abbe_number": 16, "onset_of_direct_absorption_at_1_per_μm_eV": 3.77, "onset_above_band_gap_eV": 0.05, "onset_of_direct_absorption_at_10_per_μm_eV": 3.77, "direct_absorption_at_589_nm_per_μm": 0, "efficiency_of_an_ideal_solar_cell_0.5_μm_thick_by_direct_absorption_percent": 0.3}, "structure": {"cell": {"a": 7.127, "b": 9.334, "c": 9.227, "alpha": 83.56, "beta": 86.75, "gamma": 90.1}, "sites": [["C", "2i", 0.0041, 0.2179, 0.3701], ["C", "2i", 0.0106, 0.0025, 0.7487], ["C", "2i", 0.0812, 0.0847, 0.3389], ["C", "2i", 0.1745, 0.955, 0.8097], ["C", "2i", 0.1648, 0.7412, 0.6927], ["C", "2i", 0.1938, 0.5664, 0.1094], ["C", "2i", 0.2394, 0.2635, 0.5123], ["C", "2i", 0.2556, 0.8223, 0.7835], ["C", "2i", 0.2583, 0.0422, 0.4009], ["C", "2i", 0.3398, 0.6095, 0.2057], ["H", "2i", 0.0478, 0.8946, 0.2288], ["H", "2i", 0.0892, 0.4027, 0.0308], ["H", "2i", 0.3144, 0.5508, 0.3142], ["H", "2i", 0.3082, 0.3284, 0.5841], ["H", "2i", 0.3363, 0.7249, 0.2128], ["H", "2i", 0.4538, 0.1156, 0.5347], ["H", "2i", 0.4788, 0.5793, 0.1636], ["O", "2i", 0.0815, 0.6518, 0.0518], ["O", "2i", 0.1956, 0.4281, 0.092], ["O", "2i", 0.1902, 0.4962, 0.7389], ["O", "2i", 0.299, -0.0126, 0.0275], ["O", "2i", 0.2785, 0.174, 0.8652], ["O", "2i", 0.3424, 0.9299, 0.3817], ["O", "2i", 0.3648, 0.6061, 0.5601], ["N", "2i", 0.0823, 0.3068, 0.4584], ["N", "2i", 0.2593, 0.0458, 0.9081], ["N", "2i", 0.2463, 0.6033, 0.6608], ["N", "2i", 0.3273, 0.1395, 0.4866], ["Cl", "2i", 0.4612, 0.7617, 0.8529]], "relaxed_in": "r²SCAN+rVV10", "starting_structure": "a measured one from the Crystallography Open Database"}, "ground_state": {"method": "r²SCAN+rVV10", "program": "dft", "energy_above_hull_meV_per_atom": 430, "magnetic_order": "none"}, "notes_on_the_results": {"notes": ["Every transition is moved up by 0.93 eV, which makes the least direct gap 3.77 eV, as in HSE06. The band gap in HSE06 is 3.72 eV, and without phonons nothing is absorbed between the two.", "The transition across r²SCAN+rVV10's least direct gap, at a point near k = (0.22, 0.38, 0.27), is weak: its Kane energy 2|p|²/m is 0.28 eV, as a mean over polarisations. The first transition at that point whose mean Kane energy is 1 eV or more lies 1.41 eV higher. But absorption is strong just above that gap, so the transition across the least direct gap doesn't describe the edge.", "Some polarisation reaches 1 per μm at 3.77 eV, and at 4.08 eV all of them do, a spread of 0.31 eV. The first polarisation lies at 39° from a and the last at 47° from c, 83° apart.", "Up to 11 eV, the mean ε₂, smoothed by 0.1 eV, has 7 peaks, of which the lowest in energy and the most prominent are 1.8 at 4.1 eV, 3.3 at 5.3 eV, 3.7 at 6.0 eV and 2.1 at 8.2 eV.", "The remaining notes are on the crystal's structure and ground state.", "The crystal's relaxation moved far from the starting structure.", "Its volume ends 8% smaller than in the measured structure from which it began. The calculation leaves out thermal and zero-point expansion."]}, "run_times": {"this_property": ["HSE06 single point with band energies (58 atoms, 16 k-points, bands at 2 k-points): 26 s on 32 vCPUs (AMD EPYC).", "r²SCAN+rVV10 single point with independent-particle optics (58 atoms, 36 k-points, 261 bands, k·p interpolation between the k-points): 77 s on 16 vCPUs (Intel Xeon).", "r²SCAN+rVV10 single point with independent-particle optics (58 atoms, 36 k-points, 1 k-point for the optics, 83 empty bands): 35 s on 16 vCPUs (Intel Xeon).", "Together these used 44 vCPU-minutes."]}}